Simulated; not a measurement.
{"formula": "NdTeO3Br", "space_group": "P4/nmm", "property": "electric field gradients and quadrupole couplings", "method": {"name": "r²SCAN+rVV10", "program": "our DFT code", "known_error": "In our tests on 74 crystals, 83 quadrupole couplings of various elements lay typically 10% from the measured ones, and within 25% four times in five, though small ones can be far off."}, "notes": ["The gradients are for atoms at rest. Vzz is the tensor's principal value of largest size. A coupling is the size of eQVzz/h, for the isotope's tabulated quadrupole moment Q (Stone, IAEA, INDC(NDS)-0833, 2021). A site's number counts its element's sites in the structure's order.", "Spin–orbit coupling is left out, which can move the gradients at and beside Te. In our tests it moved some heavy elements' by next to nothing, and Bi's in Bi₂Se₃ by over half.", "Any hyperfine field from the 4f moments of Nd is left out.", "The remaining notes are on the crystal's structure and ground state.", "Nd is calculated as trivalent, with its 4f electrons held in the core, so their moment and levels are left out. Its PAW file is pslibrary's, regenerated with an added f projector that was set by agreement with VASP.", "The ground state's values with spin–orbit coupling are our DFT code's without it, plus the changes that VASP finds in r²SCAN, since our DFT code can't add it with our PAW files that hold 4f electrons in the core."], "caution": "The crystal's structure or ground state is in some doubt; see the notes after the results.", "structure": {"origin_choice": 2, "cell": {"a": 3.881, "c": 26.481}, "sites": [["Nd", "2c", 0.25, 0.25, 0.0471], ["Nd", "2c", 0.25, 0.25, 0.709], ["Te", "2c", 0.25, 0.25, 0.2056], ["Te", "2c", 0.25, 0.25, 0.3867], ["Br", "2c", 0.25, 0.25, 0.5488], ["Br", "2c", 0.25, 0.25, 0.8916], ["O", "2a", 0.75, 0.25, 0], ["O", "2c", 0.25, 0.25, 0.2803], ["O", "4f", 0.75, 0.25, 0.2239], ["O", "4f", 0.75, 0.25, 0.3518]], "relaxed_in": "r²SCAN+rVV10", "starting_structure": "a calculated one from the Materials Project"}, "values": {"sites": {"Nd1": {"Vzz_1e21_V_per_m2": null}, "Nd2": {"Vzz_1e21_V_per_m2": null}, "Te1": {"Vzz_1e21_V_per_m2": -51.4, "asymmetry": 0.0}, "Te2": {"Vzz_1e21_V_per_m2": -20.5, "asymmetry": 0.0}, "Br1": {"Vzz_1e21_V_per_m2": -9.45, "asymmetry": 0.0, "Vzz_axis": "along c", "isotope": "79Br", "quadrupole_coupling_size_MHz": 70.5, "highest_NQR_line_MHz": 35.3}, "Br2": {"Vzz_1e21_V_per_m2": -6.21, "asymmetry": 0.0, "Vzz_axis": "along c", "isotope": "79Br", "quadrupole_coupling_size_MHz": 46.4, "highest_NQR_line_MHz": 23.2}, "O1": {"Vzz_1e21_V_per_m2": 1.58, "asymmetry": 0.0, "isotope": "17O", "quadrupole_coupling_size_MHz": 0.98, "highest_NQR_line_MHz": 0.294}, "O2": {"Vzz_1e21_V_per_m2": 11.1, "asymmetry": 0.0, "isotope": "17O", "quadrupole_coupling_size_MHz": 6.87, "highest_NQR_line_MHz": 2.06}, "O3": {"Vzz_1e21_V_per_m2": 9.72, "asymmetry": 0.01, "isotope": "17O", "quadrupole_coupling_size_MHz": 6.02, "highest_NQR_line_MHz": 1.81}, "O4": {"Vzz_1e21_V_per_m2": 12.2, "asymmetry": 0.53, "isotope": "17O", "quadrupole_coupling_size_MHz": 7.56, "highest_NQR_line_MHz": 2.16}}}, "ground_state": {"method": "r²SCAN+rVV10", "program": "our DFT code", "energy_above_hull_meV_per_atom": 102, "magnetic_order_without_4f_moments": "none"}, "notes_on_the_results": {"notes": ["In 10²¹ V/m², Vzz comes out as +7.39 (asymmetry 0.00) at Nd1 and −1.32 (asymmetry 0.00) at Nd2. That isn't given as a value, since the 4f electrons are frozen as a round shell, which leaves out their own gradient.", "By Löwdin's projections, Br1's p orbital along the axis of Vzz holds 1.86 electrons, and the two across it 1.79 each on average; Br2's p orbital along the axis of Vzz holds 1.84 electrons, and the two across it 1.80 each on average. These counts move charge from anions to cations, so they compare only between sites with like neighbours, and to about 0.03 electron. In our tests an imbalance of under 0.2 electron followed the gradient poorly.", "The remaining notes are on the crystal's structure and ground state.", "Another structure of this formula, one built by analogy with a form of HoTeClO₃, in space group Pnma, lies 85 meV per atom below the crystal.", "At its size, the gap in r²SCAN+rVV10 is typically 20 to 40% too narrow, by our tests, and can be under half the real one."]}, "run_times": {"this_property": ["Our DFT code, r²SCAN+rVV10 single point with electric field gradients (24 atoms, 98 k-points): 12 s on 16 vCPUs (AMD EPYC).", "Our DFT code, r²SCAN+rVV10 single point (24 atoms, 98 k-points): 31 s on 16 vCPUs (AMD EPYC).", "Together these used 11 vCPU-minutes."]}}